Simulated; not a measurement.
{"formula": "VNi4Pt3", "space_group": "I4/mmm", "property": "relaxed structure and formation energy", "method": {"name": "r²SCAN", "program": "dft", "known_error": "On magnetic metals in our tests, it missed measured formation enthalpies by 0.08 eV per atom and volumes by 2% on average. Its competing phases and elements may have used any of our builds. Put on one zero, their energies agreed within 0.13 meV per atom in nine of ten, but about one magnetic run in fifty ended in another state."}, "notes": ["A learned potential took the relaxation's first steps, and DFT finished it. No distortion of lower symmetry was looked for, except any that an order of spins or orbitals brings, so the crystal may be unstable against one.", "The values with spin–orbit coupling rest on a further run, with no atom moved and the spins started along c. All the others leave it out.", "The hull is built from a list of measured and predicted phases of these elements, in the same method. Most of those were relaxed by a learned potential and then loosely by DFT, which in a few left the potential's cell as it was.", "In our tests the cohesive energies of 22 transition metals missed by 0.4 eV per atom on average, and a compound carries its elements' errors in proportion.", "The states at the Fermi level are averaged over about 0.1 eV.", "A label such as Pt1 counts that element's sites, in the structure's order.", "The formation energy is relative to bcc V, ferromagnetic fcc Ni and fcc Pt.", "Our list of phases has no other structure of this formula, so none was compared.", "r²SCAN can give a metal moments that are too large, or that the real one lacks, and can choose the wrong order."], "caution": "Some of these results are doubtful; see the notes after them.", "structure": {"cell": {"a": 3.772, "c": 14.199}, "sites": [["V", "2a", 0, 0, 0], ["Ni", "8g", 0, 0.5, 0.1208], ["Pt", "2b", 0, 0, 0.5], ["Pt", "4e", 0, 0, 0.2522]], "relaxed_in": "r²SCAN", "before_relaxation": {"source": "a calculated one from the Alexandria database", "space_group": "I4/mmm", "cell": {"a": 3.791, "c": 14.418}, "sites": [["V", "2a", 0, 0, 0], ["Ni", "8g", 0, 0.5, 0.1201], ["Pt", "2b", 0, 0, 0.5], ["Pt", "4e", 0, 0, 0.2523]]}}, "values": {"formation_energy_eV_per_atom": -0.222, "energy_above_hull_meV_per_atom": 72, "cohesive_energy_eV_per_atom": 5.26, "band_gap_eV": 0.0, "states_at_fermi_level_per_eV_per_atom": 0.78, "unenhanced_sommerfeld_coefficient_mJ_per_K2_per_mol_of_atoms": 1.84, "density_g_per_cm3": 14.31, "volume_Å3_per_atom": 12.63, "magnetic_order": "ferrimagnetic", "kind_of_order_is_decided_in_this_method": false, "net_moment_μB_per_formula_unit": 0.3, "formation_energy_with_spin_orbit_eV_per_atom": -0.219, "band_gap_with_spin_orbit_eV": 0.0, "states_at_fermi_level_with_spin_orbit_per_eV_per_atom": 0.8, "dimensions_of_bonding": 3, "is_polar": false, "nearest_neighbours_Å": {"Ni–Pt": 2.55, "V–Ni": 2.55}, "neighbours": {"V": "8 Ni at 2.55 Å and 4 Pt at 2.67 Å [cuboctahedron]", "Ni": "2 V at 2.55 Å, 6 Pt (2 at 2.55, 2 at 2.61 and 2 at 2.65 Å) and 4 Ni at 2.67 Å [cuboctahedron]", "Pt1": "8 Ni at 2.55 Å and 4 V at 2.67 Å [cuboctahedron]", "Pt2": "8 Ni (4 at 2.61 and 4 at 2.65 Å) and 4 Pt at 2.67 Å [cuboctahedron]"}, "shortest_distances_of_other_pairs_Å": {"V–V": 3.77}, "lowest_mixture_of_other_formulas": [{"formula": "Ni3Pt", "space_group": "Pm-3m", "share_of_atoms": 0.5, "formation_energy_eV_per_atom": -0.09, "structure_is_from": "the Materials Project"}, {"formula": "VNiPt2", "space_group": "Pmmn", "share_of_atoms": 0.5, "formation_energy_eV_per_atom": -0.498, "structure_is_from": "Alexandria"}], "energy_above_that_mixture_meV_per_atom": 72}, "notes_on_the_results": {"notes": ["The magnetic order is undecided, since the lowest states are too close to rank with confidence."]}, "run_times": {"relaxation_and_ground_state": ["The learned potential PET-OMat, first guess at the structure, which DFT may not use (8 atoms): 6 s on 4 vCPUs (AMD EPYC).", "r²SCAN single point, 2 runs (8 atoms, spin-polarised): 85 s (400 k-points, light settings) and 2.1 min (100 k-points) on 4 vCPUs (AMD EPYC).", "r²SCAN single point, 2 runs (spin-polarised, light settings): 40 s (16 atoms, 200 k-points) and 2.5 min (32 atoms, 144 k-points) on 16 vCPUs (AMD EPYC).", "r²SCAN relaxation, 4 runs (spin-polarised): from 14 s (8 atoms, 400 k-points, 5 steps) to 6.5 min (32 atoms, 96 k-points, 8 steps) on 16 vCPUs (AMD EPYC), summing to 12 min.", "r²SCAN single point, 6 runs: from 8 s (8 atoms, 400 k-points, light settings) to 33 s (8 atoms, 972 k-points, spin-polarised) on 4 vCPUs (AMD EPYC), summing to 1.8 min.", "r²SCAN single point, 4 runs (spin-polarised): from 14 s (8 atoms, 1,600 k-points) to 98 s (32 atoms, 400 k-points) on 16 vCPUs (AMD EPYC), summing to 3.3 min.", "r²SCAN single point with band energies (8 atoms, 1,600 k-points, bands at 184 k-points, spin-polarised): 28 s on 16 vCPUs (AMD EPYC).", "r²SCAN single point with density of states (8 atoms, 243 k-points, 1,944-point k-mesh for the density of states, spin-polarised): 13 s on 16 vCPUs (AMD EPYC).", "r²SCAN+SOC single point with density of states (8 atoms, 243 k-points, 1,944-point k-mesh for the density of states): 30 s on 16 vCPUs (AMD EPYC).", "Together these used 5.7 vCPU-hours."]}}